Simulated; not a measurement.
{"formula": "Zr2VMnGe2", "space_group": "P-4m2", "property": "magnetic moments under pressure", "method": {"name": "r²SCAN, from cells of slightly less and more volume with the shape and atoms relaxed, at 0 K", "program": "dft", "known_error": "In our tests of r²SCAN on three strongly magnetic metals, the net moment's fall with pressure was within 12% of the measured one in two of them, but three times too small in YFe₂, and in 29 crystals whose d ln m/d ln V was 1 or more, another meta-GGA found no magnetic order in half, and typically differed by a factor of two in the rest."}, "notes": ["r²SCAN can give V, Cr or Mn moments that are too large, or that the real metal lacks, and may then make it far too soft. In one test, on ten metals in which a third or more of the atoms were of those elements and had at least 1 μB, three bulk moduli were 24 to 43% below the measured ones, and the rest within 18%.", "The remaining notes are on the crystal's structure and ground state.", "r²SCAN can give a metal moments that are too large, or that the real one lacks, and can choose the wrong order."], "values": {"log_moment_slope_with_log_volume": 1.39, "hydrostatic_bulk_modulus_GPa": 125}, "structure": {"cell": {"a": 3.785, "c": 7.194}, "sites": [["Zr", "2g", 0, 0.5, 0.3564], ["V", "1a", 0, 0, 0], ["Mn", "1b", 0.5, 0.5, 0], ["Ge", "2g", 0, 0.5, 0.7494]], "relaxed_in": "r²SCAN", "starting_structure": "a calculated one from the Open Quantum Materials Database"}, "ground_state": {"method": "r²SCAN", "program": "dft", "energy_above_hull_meV_per_atom": 15, "magnetic_order": "antiferromagnetic"}, "notes_on_the_results": {"notes": ["With 2% less and more volume (steps of 0.02 in ln V), and the shape and atoms relaxed, in the same magnetic order, the pressure changes by +2.60 and −2.39 GPa, which is a bulk modulus of 125 GPa. Each 1% of volume changes a by 0.35% and c by 0.30%.", "The integral of the spin density's size, which is 1.02 μB per atom, changes by −2.86% when squeezed and by +2.70% when stretched, so d ln m/d ln V is 1.39."]}, "run_times": {"this_property": ["r²SCAN relaxation in a fixed cell, 5 runs (12 atoms, 486 k-points, spin-polarised): from 30 s to 62 s (both of those: 2 steps) on 16 vCPUs (AMD EPYC), summing to 4.0 min."]}}